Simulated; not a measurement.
{"formula": "Ta4PtSi", "space_group": "P4/mcc", "property": "relaxed structure and formation energy", "method": {"name": "r²SCAN", "program": "our DFT code", "known_error": "On alloys and other crystals with few anions or none in our tests, it missed measured formation enthalpies by 0.05 eV per atom and volumes by 1.5% on average. Its competing phases and elements may have used any of our builds. Put on one zero, their energies agreed within 0.13 meV per atom in nine of ten, but about one magnetic run in fifty ended in another state."}, "notes": ["A learned potential took the relaxation's first steps, and DFT finished it. No distortion of lower symmetry was looked for, except any that an order of spins or orbitals brings, so the crystal may be unstable against one.", "The values with spin–orbit coupling rest on a further run, with no atom moved. All the others leave it out. In our tests on six compounds, our DFT code and VASP differed by 0.01 eV per atom on average in the coupling's effect on the formation energy.", "The hull is built from a list of measured and predicted phases of these elements, in the same method. Most of those were relaxed by a learned potential and then loosely by DFT, which in a few left the potential's cell as it was.", "In our tests the cohesive energies of 22 transition metals missed by 0.4 eV per atom on average, and a compound carries its elements' errors in proportion.", "The states at the Fermi level are averaged over about 0.1 eV.", "The formation energy is relative to bcc Ta, fcc Pt and diamond Si.", "Our list of phases has no other structure of this formula, so none was compared."], "values": {"formation_energy_eV_per_atom": -0.514, "energy_above_hull_meV_per_atom": 64, "cohesive_energy_eV_per_atom": 7.54, "band_gap_eV": 0.0, "states_at_fermi_level_per_eV_per_atom": 0.87, "unenhanced_sommerfeld_coefficient_mJ_per_K2_per_mol_of_atoms": 2.05, "density_g_per_cm3": 15.59, "volume_Å3_per_atom": 16.81, "magnetic_order": "none", "formation_energy_with_spin_orbit_eV_per_atom": -0.536, "band_gap_with_spin_orbit_eV": 0.0, "states_at_fermi_level_with_spin_orbit_per_eV_per_atom": 0.82, "dimensions_of_bonding": 3, "is_polar": false, "nearest_neighbours_Å": {"Pt–Pt": 2.54, "Si–Si": 2.54, "Ta–Si": 2.65}, "neighbours": {"Ta": "2 Si at 2.65 Å, 2 Pt at 2.73 Å and 11 Ta at 2.82 to 3.41 Å", "Pt": "2 Pt at 2.54 Å and 8 Ta at 2.73 Å", "Si": "2 Si at 2.54 Å and 8 Ta at 2.65 Å"}, "lowest_mixture_of_other_formulas": [{"formula": "Ta3Pt", "space_group": "Pm-3n", "share_of_atoms": 0.444, "formation_energy_eV_per_atom": -0.46, "structure_is_by_analogy": true}, {"formula": "Ta5Si3", "space_group": "I4/mcm", "share_of_atoms": 0.444, "formation_energy_eV_per_atom": -0.669, "structure_is_from": "the Materials Project"}, {"formula": "TaPt", "space_group": "P4/mmm", "share_of_atoms": 0.111, "formation_energy_eV_per_atom": -0.69, "structure_is_by_analogy": true}], "energy_above_that_mixture_meV_per_atom": 64}, "structure": {"cell": {"a": 6.297, "c": 5.089}, "sites": [["Ta", "8m", 0.1635, 0.3467, 0], ["Pt", "2a", 0, 0, 0.25], ["Si", "2c", 0.5, 0.5, 0.25]], "relaxed_in": "r²SCAN", "before_relaxation": {"source": "a calculated one from the Alexandria database", "space_group": "P4/mcc", "cell": {"a": 6.325, "c": 5.115}, "sites": [["Ta", "8m", 0.1635, 0.3478, 0], ["Pt", "2a", 0, 0, 0.25], ["Si", "2c", 0.5, 0.5, 0.25]]}}, "notes_on_the_results": {"notes": ["No lower state came from starting with parallel or opposed spins."]}, "run_times": {"relaxation_and_ground_state": ["The learned potential PET-MAD, first guess at the structure, which DFT may not use (12 atoms): 12 s on 4 vCPUs (AMD EPYC).", "Our DFT code, r²SCAN single point, 10 runs (12 atoms): from 10 s (160 k-points, light settings) to 27 s (160 k-points, spin-polarised, light settings) on 4 vCPUs (AMD EPYC), summing to 2.9 min.", "Our DFT code, r²SCAN single point, 2 runs (24 atoms, 80 k-points, spin-polarised, light settings): 11 to 15 s each on 16 vCPUs (AMD EPYC).", "Our DFT code, r²SCAN relaxation (12 atoms, 180 k-points, 6 steps): 8 s on 16 vCPUs (AMD EPYC).", "Our DFT code, r²SCAN single point with band energies (12 atoms, 250 k-points, bands at 126 k-points): 12 s on 16 vCPUs (AMD EPYC).", "Our DFT code, r²SCAN single point with density of states (12 atoms, 108 k-points, 864-point k-mesh for the density of states): 17 s on 4 vCPUs (AMD EPYC).", "Our DFT code, r²SCAN+SOC single point with density of states (12 atoms, 108 k-points, 864-point k-mesh for the density of states): 21 s on 16 vCPUs (AMD EPYC).", "Together these used 31 vCPU-minutes."]}}